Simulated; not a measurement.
{"formula": "V3CSe3", "space_group": "P2_1/m", "property": "altermagnetism and spin splitting", "method": {"name": "r²SCAN", "program": "dft", "known_error": "Its classing of a given order agreed with a second analysis for all 137 antiferromagnets in our tests, so it is as sure as the calculated order and structure."}, "notes": ["In the calculated order, spins are opposed in all of the V1–V3 pairs at 2.73 Å and in none of the V2–V3 pairs at 2.82 Å. An element's sites are numbered as they come in the structure. The real crystal's pattern can be another.", "The remaining notes are on the crystal's structure and ground state.", "r²SCAN can give a metal moments that are too large, or that the real one lacks, and can choose the wrong order."], "structure": {"cell": {"a": 6.959, "b": 3.289, "c": 10.132, "beta": 91.58}, "sites": [["V", "2e", 0.0891, 0.25, 0.4052], ["V", "2e", 0.1192, 0.25, 0.8004], ["V", "2e", 0.697, 0.25, 0.3836], ["C", "2e", 0.1101, 0.25, 0.607], ["Se", "2e", 0.1254, 0.25, 0.1476], ["Se", "2e", 0.6234, 0.25, 0.6179], ["Se", "2e", 0.6335, 0.25, 0.1424]], "relaxed_in": "r²SCAN", "starting_structure": "a calculated one from the Alexandria database"}, "values": {"is_altermagnet": false, "largest_spin_moment_within_a_sphere_μB": 1.22}, "ground_state": {"method": "r²SCAN", "program": "dft", "energy_above_hull_meV_per_atom": 157, "magnetic_order": "antiferromagnetic"}, "notes_on_the_results": {"notes": ["It isn't an altermagnet, since a translation takes one spin's atoms to the other's, which makes the two spins' bands the same at every k-point. None of the orders that were searched is one."]}}